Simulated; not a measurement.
{"step": "CH3C(N)NH* → CH3C(N)N* + H*", "face": "Co(0001)", "about": "Part of a network of reactions for the thermal atomic layer deposition of Co on itself. The slab was cut from the crystal at rev-vdW-DF2's lattice (a = 2.478, c = 4.003 Å), and is 6.0 Å thick, with its lowest 50% of atoms held. It's a magnet in rev-vdW-DF2, with up to 1.7 μB on an atom, and the learned potentials that proposed its structures take no spin. In rev-vdW-DF2's tests of this slab with Cl, CO and an adatom, a finer k-mesh than the energies' moved an energy of adsorption by up to 0.02 eV (1.2%), a wider cell (where the site was the same) by 0.01 eV (0.7%), and more held layers by 0.02 eV (0.9%), where the percentages are of those energies' mean size. r²SCAN+rVV10 makes the clean slab a stronger magnet than rev-vdW-DF2 does (1.80 μB an atom against 1.67), and can stand apart on it: counted from CH₄ and H₂, it puts a C atom 0.67 eV higher, against at most 0.13 on the pure metals without spin.", "method": "Plane-wave PAW DFT in our DFT code. rev-vdW-DF2 made the structures and vibrations, from starts that learned potentials proposed, and r²SCAN+rVV10, optB88-vdW and RPBE are single points on those structures. optB88-vdW is close kin to rev-vdW-DF2, so their agreement shows little, and RPBE has no dispersion, so it binds large fragments too weakly. A star marks what is adsorbed. Each fragment is alone in its cell on a clean face, where a film that grows is crowded and rough. Energies are electronic, with no zero-point energy unless they say so. The slab is Co64, with its lowest 32 atoms held, in a cell of 0.85 nm² by 22.5 Å, with a dipole correction. Its k-mesh is 2×2 shifted for structures and 3×3 shifted for energies, which are extrapolated from a Gaussian smearing of 0.2 eV. Each energy had a search for lower electronic states. rev-vdW-DF2's also tested for a magnet, and the other methods have spin only where it found one. Wavenumbers are with the slab held still, so by the reduced mass the stretch of a bond to one of its atoms is too low, by up to about half where that atom is much the lighter. Reactants and products are each at their lowest found, and apart, from runs that aren't among those timed here. Atoms count as bonded within 1.22 times the sum of their covalent radii plus 0.1 Å, and hollows of different stacking aren't told apart.", "search": "The learned potential PET-MAD began 18 scans and 40 guesses with the bonds half made, and refined the lowest, which it also tried at 24 other places. Another learned potential climbed from 32 copies of the lowest tops. DFT tried 3 of the lowest paths, and a lower one may exist. Moves between sites and conformers are taken to be faster than the step. One calculator jumped between all these structures, which is the likely cause of any warning on its trajectory's energy.", "known_errors": ["Against 15 barriers of small molecules on Ru, Rh, Ir and NiAl, derived from measurements (three are those of functionals that match molecular beams, one of them RPBE), the mean absolute error was 0.41 eV (46% of the mean size) in rev-vdW-DF2, 0.50 (55%) in r²SCAN+rVV10, 0.35 (39%) in optB88-vdW and 0.16 (18%) in RPBE. On average rev-vdW-DF2 put the 7 from the gas 0.56 eV (77%) too low, the 5 splittings on the surface 0.29 eV (31%) too low and the 3 recombinations 0.28 eV (22%) too high. In rev-vdW-DF2, 29 differences between them of over 0.2 eV (0.87 on average) were 58% off, and 86% had the right sign. So rev-vdW-DF2 missed our pass mark (0.2 eV and 25%, with differences under 50% off and 85% right in sign). RPBE met it. Trends between faces are barely tested. No measured case had a halogen, a precursor or a large ligand, or was on Mo or a silicide.", "A random 162 steps were searched again on PET-MAD alone, about three times as hard and from another seed. In rev-vdW-DF2 its top was over 0.1 eV lower (about 14% of a typical barrier) in 24, and that much higher in 11. Only 10 of the lower ones were converged saddles that lead to the products, and those were at most 0.5 eV lower.", "As a test of the program alone, VASP made r²SCAN+rVV10 single points on the same structures for 1099 steps of smaller fragments without spin. Its barriers differed from our DFT code's by a mean 0.004 eV (0.6% of their mean size), and by at most 0.03."], "outcome": "The top is a saddle that was converged on DFT's forces, with a negative curvature along its mode. DFT relaxations from its two sides gave the structures before and after it. Those could stop at 0.05 eV/Å, so either may be a shelf and no true minimum.", "top_above_the_reactants_eV": {"rev-vdW-DF2": 1.14, "r²SCAN+rVV10": 1.46, "optB88-vdW": 1.22, "RPBE": 1.35, "range": "0.32 eV, 25% of their mean size (0.32 eV without RPBE)"}, "reaction_energy_eV": {"rev-vdW-DF2": -0.01, "r²SCAN+rVV10": 0.27, "optB88-vdW": 0.07, "RPBE": 0.19, "range": "0.28 eV, 207% of their mean size (0.28 eV without RPBE)", "signs": "too near zero to tell"}, "rates": {"about": "By transition-state theory, at kT/h over the highest in free energy of the top and the two sides, with no tunnelling, diffusion or count of equivalent paths. Where two fragments meet, a constant is per site, and is to be multiplied by both coverages. The adsorbate's atoms vibrate harmonically on a rigid slab, with imaginary modes and those under 50 cm⁻¹ raised to that, which understates the entropy of what is loosely bound.", "°C": [200, 300, 400], "forward": {"rev-vdW-DF2_zero_point_change_to_the_top_eV": -0.19, "rev-vdW-DF2_prefactor_over_the_top_at_300_°C_per_s": "5.0e+12", "log10_rate_constant_per_s": {"rev-vdW-DF2": [2.6, 4.4, 5.7], "r²SCAN+rVV10": [-0.9, 1.6, 3.3], "optB88-vdW": [1.6, 3.6, 5.0], "RPBE": [0.2, 2.5, 4.1], "range": [3.5, 2.8, 2.4], "range_without_RPBE": [3.5, 2.8, 2.4]}}, "backward": {"rev-vdW-DF2_zero_point_change_to_the_top_eV": -0.04, "rev-vdW-DF2_prefactor_over_the_top_at_300_°C_per_s": "1.3e+13", "log10_rate_constant_per_s": {"rev-vdW-DF2": [1.3, 3.4, 4.9], "r²SCAN+rVV10": [0.8, 3.0, 4.6], "optB88-vdW": [1.2, 3.3, 4.8], "RPBE": [1.1, 3.3, 4.8], "range": [0.5, 0.4, 0.3], "range_without_RPBE": [0.5, 0.4, 0.3]}}}, "in_rev-vdW-DF2": {"apart": {"CH3C(N)NH*": "C to 1 Co; N to 3 Co; N to 2 Co", "CH3C(N)N*": "C to 1 Co; N to 3 Co (×2)", "H*": "H to 3 Co"}, "along_the_path": {"before": {"eV_against_the_top_on_the_structures_mesh": -1.12, "parting_N7–H8_Å": 1.03, "bonded": "C to 1 Co; N to 3 Co; N to 2 Co"}, "top": {"eV_against_the_top_on_the_structures_mesh": 0.0, "parting_N7–H8_Å": 1.43, "bonded": "C to 1 Co; N to 3 Co (×2); H to 1 Co"}, "after": {"eV_against_the_top_on_the_structures_mesh": -1.13, "parting_N7–H8_Å": 2.9, "bonded": "C to 1 Co; N to 3 Co (×2); H to 3 Co"}}, "at_the_top": {"bonds_to_the_slab_Å": {"C5–Co(s)": [1.97], "N6–Co(s)": [1.88, 1.93, 1.97], "N7–Co(s)": [1.91, 1.99, 2.03], "H8–Co(s)": [1.56]}, "own_bonds_Å": {"C1–H2": 1.1, "C1–H3": 1.1, "C1–H4": 1.1, "C1–C5": 1.49, "C5–N6": 1.37, "C5–N7": 1.41}, "bader_charge_e": -1.12, "bader_charges_e": {"C1": 0.04, "H2": 0.04, "H3": 0.03, "H4": 0.03, "C5": 0.7, "N6": -1.06, "N7": -0.98, "H8": 0.08}, "work_function_eV": {"clean": 5.21, "with_it": 4.53}, "d_band_centre_of_the_bonded_atoms_when_clean_eV": -1.39, "moment_of_the_cell_μB": {"clean": 106.89, "with_it": 104.82}, "largest_move_of_a_slab_atom_Å": 0.13, "wavenumbers_cm-1": "1090i 123 157 167 261 277 330 364 431 532 558 625 844 931 1004 1126 1287 1352 1415 1420 1729 2935 3006 3044", "structure_Å": "C1 0.00 0.00 3.11; H2 -0.08 1.09 3.13; H3 -1.00 -0.45 3.12; H4 0.54 -0.33 4.01; C5 0.76 -0.43 1.90; N6 0.58 -1.65 1.28; N7 1.79 0.37 1.37; H8 3.03 -0.31 1.59; Co(s) 0.44 -0.19 -0.04; Co(s) -0.77 -2.39 0.13; Co(s) 1.77 -2.43 0.05; Co(s) 1.73 1.93 0.13; Co(s) 3.01 -0.25 0.04"}}, "run_times": ["a search for a fragment's poses with the learned potential PET-MAD (72 atoms): 723 s on 16 vCPUs (Intel Xeon).", "a search for a step's saddles with the learned potential PET-MAD (72 atoms): 564 s on 16 vCPUs (AMD EPYC).", "rev-vdW-DF2 search for a saddle and its ends in our DFT code, with the learned potential PET-MAD choosing the steps, 2 runs (72 atoms): 1,241 to 1,964 s each on 16 vCPUs (Intel Xeon).", "rev-vdW-DF2 relaxation of a slab in our DFT code (64 atoms): 82 s on 16 vCPUs (Intel Xeon).", "rev-vdW-DF2 single point on a slab in our DFT code, with a search for lower electronic states, 3 runs (64 to 72 atoms): 138 to 294 s each on 16 vCPUs (AMD EPYC, Intel Xeon).", "r²SCAN+rVV10 single point on a slab in our DFT code, with a search for lower electronic states, 2 runs (64 to 72 atoms): 241 to 504 s each on 16 vCPUs (AMD EPYC, Intel Xeon).", "optB88-vdW single point on a slab in our DFT code, with a search for lower electronic states, 2 runs (64 to 72 atoms): 170 to 277 s each on 16 vCPUs (AMD EPYC, Intel Xeon).", "RPBE single point on a slab in our DFT code, with a search for lower electronic states, 2 runs (64 to 72 atoms): 124 to 194 s each on 16 vCPUs (AMD EPYC, Intel Xeon).", "searches for saddles and their ends with a learned potential, and not DFT (72 atoms): 16 s on one shared H100.", "rev-vdW-DF2 force constants of an adsorbate by finite differences in our DFT code, 2 runs (72 atoms): 979 to 1,419 s each on 16 vCPUs (Intel Xeon)."]}